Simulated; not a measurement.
{"formula": "NpPt6B2", "space_group": "P6/mmm", "property": "orbital make-up of the electronic states", "method": {"name": "r²SCAN, with Löwdin's projections of the states", "program": "our DFT code", "known_error": "In our tests on 61 crystals, our DFT code and VASP agreed within 0.05 eV on a centre and 1 point on a share nine times in ten, but another choice of orbitals often changes a share by 10 to 60% of itself, and typically moves a centre by 0.1 eV, or by 0.3 for an early metal's d and 0.7 for a metal's p."}, "notes": ["Our DFT code projects the states on free atoms' orbitals, made orthogonal by Löwdin's method, and our own script averages over energy, so counts and shares are approximate.", "A shell's centre is the mean energy of the middle 80% of its filled states, over all its element's atoms, and its marks are the means around their 10% and 90% points. Its count includes its share of the bonds, so a formally empty shell has one too.", "Energies are from the Fermi level, and states are counted down to −12 eV, or −17 for Np 6d and B 2p. A shell may have gaps between its marks, so its centre is a mean and needn't be a level. Weight in a distant band can pull a mark far out, and the centre too.", "In reality the 5f states of Np are much changed by spin–orbit coupling and by correlation, which are left out, so their figures are only a rough guide.", "Densities of states are of both spins, and are converged to about 5%, except beside narrow peaks and in dips. Those at the Fermi level are averaged over about 0.1 eV, so beside a steep edge they take in its tail.", "The rest of the states lies in shells that aren't named, such as most elements' outer s, or in no orbital, as between the atoms. Most metals' empty p shells aren't projected on, so their neighbours' counts and shares take in part of that weight.", "The d shell of Np is wide enough to take in part of the neighbours' states, so its weight in the filled states and at the Fermi level can be too high.", "These states are calculated without spin–orbit coupling, which would split Pt 5d.", "The remaining notes are on the crystal's structure and ground state.", "A partly filled 5f shell has several states in r²SCAN, and a calculation can end in one that is up to 0.1 eV per atom above the lowest, with another gap and another ranking of the magnetic orders. In our tests, r²SCAN's volumes for metals with moments on uranium, plutonium or americium ran from 6% too small to 15% too large.", "The ground state's moments on neptunium are the spins alone, without the orbital moments that spin–orbit coupling brings. The real moments on neptunium, and their order, may be quite different, and in many such metals they vanish.", "DFT can miss strong correlation in the 5f bands of neptunium, so the real states at the Fermi level may be quite different.", "r²SCAN can give a metal moments that are too large, or that the real one lacks, and can choose the wrong order."], "structure": {"cell": {"a": 5.581, "c": 5.544}, "sites": [["Np", "1a", 0, 0, 0], ["Pt", "6i", 0.5, 0, 0.2469], ["B", "2d", "1/3", "2/3", 0.5]], "relaxed_in": "r²SCAN", "starting_structure": "a guess, made by putting other elements into another crystal's structure, and relaxing or resizing it with learned potentials"}, "values": {"filled_shells": {"Np 6d": {"electrons_per_atom": 2.2, "centre_eV": -3.65, "lower_mark_eV": -6.2, "upper_mark_eV": -1.1}, "Np 5f": {"electrons_per_atom": 4.1, "centre_eV": -0.9, "lower_mark_eV": -2.8, "upper_mark_eV": -0.3}, "Pt 5d": {"electrons_per_atom": 8.9, "centre_eV": -3.87, "lower_mark_eV": -6.5, "upper_mark_eV": -1.7}, "B 2p": {"electrons_per_atom": 2.5, "centre_eV": -5.6, "lower_mark_eV": -7.8, "upper_mark_eV": -1.6}}, "states_at_the_fermi_level_per_eV_per_atom": 0.34, "mean_states_per_eV_per_atom_in_ranges_from_the_fermi_level": {"−1.5 to 0 eV": 0.6, "−0.3 to 0 eV": 0.53, "0 to 0.3 eV": 0.3, "0 to 1.5 eV": 0.48}, "shares_at_the_fermi_level_percent": {"Pt 5d": 45, "Np 5f": 19, "B 2p": 10, "Np 6d": 7, "the rest": 19}, "states_at_the_fermi_level_per_eV_per_atom_of_its_element": {"Np 6d": 0.23, "Np 5f": 0.58, "Pt 5d": 0.23, "B 2p": 0.15}}, "ground_state": {"method": "r²SCAN", "program": "our DFT code", "energy_above_hull_meV_per_atom": 0, "magnetic_order": "antiferromagnetic"}, "notes_on_the_results": {"notes": ["Within 1.5 eV of the Fermi level the density of states, per eV and atom and averaged over about 0.1 eV, is highest (1.19) at +1.05 eV. It stays above half of that from +0.93 to +1.18 eV. Within 1.5 eV of the Fermi level it is lowest (0.18) at +0.60 eV."]}, "run_times": {"this_property": ["Our DFT code, r²SCAN single point with density of states (18 atoms, 256 k-points, 1,176-point k-mesh for the density of states, spin-polarised): 57 s on 16 vCPUs (AMD EPYC)."]}}